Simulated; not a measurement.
{"formula": "Hf2RhPd", "space_group": "C2/m", "property": "orbital make-up of the electronic states", "method": {"name": "r²SCAN, with Löwdin's projections of the states", "program": "our DFT code", "known_error": "In our tests on 61 crystals, our DFT code and VASP agreed within 0.05 eV on a centre and 1 point on a share nine times in ten, but another choice of orbitals often changes a share by 10 to 60% of itself, and typically moves a centre by 0.1 eV, or by 0.3 for an early metal's d and 0.7 for a metal's p."}, "notes": ["Our DFT code projects the states on free atoms' orbitals, made orthogonal by Löwdin's method, and our own script averages over energy, so counts and shares are approximate.", "A shell's centre is the mean energy of the middle 80% of its filled states, over all its element's atoms, and its marks are the means around their 10% and 90% points. Its count includes its share of the bonds, so a formally empty shell has one too.", "Energies are from the Fermi level, and states are counted down to −12 eV, or −17 for Hf 5d. A shell may have gaps between its marks, so its centre is a mean and needn't be a level. Weight in a distant band can pull a mark far out, and the centre too.", "Densities of states are of both spins, and are converged to about 5%, except beside narrow peaks and in dips. Those at the Fermi level are averaged over about 0.1 eV, so beside a steep edge they take in its tail.", "The rest of the states lies in shells that aren't named, such as most elements' outer s, or in no orbital, as between the atoms. Most metals' empty p shells aren't projected on, so their neighbours' counts and shares take in part of that weight.", "These states are calculated without spin–orbit coupling, which would split Hf 5d."], "structure": {"cell": {"a": 13.377, "b": 3.252, "c": 8.776, "beta": 130.76}, "sites": [["Hf", "4i", 0.1379, 0, 0.2564], ["Hf", "4i", 0.1457, 0, 0.7763], ["Rh", "4i", 0.4081, 0, 0.0339], ["Pd", "4i", 0.4098, 0, 0.5347]], "relaxed_in": "r²SCAN", "starting_structure": "a calculated one from the Open Quantum Materials Database"}, "values": {"filled_shells": {"Hf 5d": {"electrons_per_atom": 2.9, "centre_eV": -2.64, "lower_mark_eV": -5.0, "upper_mark_eV": -0.4}, "Rh 4d": {"electrons_per_atom": 8.3, "centre_eV": -3.21, "lower_mark_eV": -4.7, "upper_mark_eV": -1.8}, "Pd 4d": {"electrons_per_atom": 9.2, "centre_eV": -3.95, "lower_mark_eV": -5.1, "upper_mark_eV": -2.5}}, "states_at_the_fermi_level_per_eV_per_atom": 0.64, "mean_states_per_eV_per_atom_in_ranges_from_the_fermi_level": {"−1.5 to 0 eV": 0.57, "−0.3 to 0 eV": 0.65, "0 to 0.3 eV": 0.58, "0 to 1.5 eV": 0.7}, "shares_at_the_fermi_level_percent": {"Hf 5d": 63, "Rh 4d": 11, "Pd 4d": 5, "the rest": 20}, "states_at_the_fermi_level_per_eV_per_atom_of_its_element": {"Hf 5d": 0.82, "Rh 4d": 0.29, "Pd 4d": 0.13}}, "ground_state": {"method": "r²SCAN", "program": "our DFT code", "energy_above_hull_meV_per_atom": 1, "magnetic_order": "none"}, "notes_on_the_results": {"notes": ["Within 1.5 eV of the Fermi level the density of states, per eV and atom and averaged over about 0.1 eV, is highest (1.09) at +1.00 eV. Within 1.5 eV of the Fermi level it is lowest (0.38) at the lower end of that range."]}, "run_times": {"this_property": ["Our DFT code, r²SCAN single point with density of states (8 atoms, 12×12×12 k-mesh, 21×21×21 k-mesh for the density of states): 4.0 min on 16 vCPUs (AMD EPYC)."]}}